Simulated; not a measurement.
{"formula": "MnNi2Rh", "space_group": "I-4m2", "property": "electric field gradients and quadrupole couplings", "method": {"name": "r²SCAN", "program": "our DFT code", "known_error": "In our tests on 74 crystals, none a known magnet or with a U, 83 quadrupole couplings lay typically 10% from the measured ones, but small ones can be far off, and in four salts with nearly degenerate d orbitals Fe's Mössbauer splittings were mostly 1.6 to 3 times too large."}, "notes": ["The gradients are for atoms at rest. Vzz is the tensor's principal value of largest size. A coupling is the size of eQVzz/h, for the isotope's tabulated quadrupole moment Q (Stone, IAEA, INDC(NDS)-0833, 2021). A site's number counts its element's sites in the structure's order.", "The gradients are those of the magnetic state, whose order, uneven filling of the orbitals or slight distortion can give a site a gradient or an asymmetry that the structure's symmetry forbids. Where it makes a site's atoms differ, the largest is given. An NQR line leaves out the hyperfine field of that order, which would split it.", "The remaining notes are on the crystal's structure and ground state.", "r²SCAN can give a metal moments that are too large, or that the real one lacks, and can choose the wrong order."], "caution": "Some of these results are doubtful; see the notes after them.", "structure": {"cell": {"a": 3.632, "c": 7.316}, "sites": [["Mn", "2a", 0, 0, 0], ["Ni", "2b", 0, 0, 0.5], ["Ni", "2c", 0, 0.5, 0.25], ["Rh", "2d", 0, 0.5, 0.75]], "relaxed_in": "r²SCAN", "starting_structure": "a calculated one from the Alexandria database"}, "values": {"sites": {"Mn": {"Vzz_1e21_V_per_m2": -1.09, "asymmetry": 0.0, "Vzz_axis": "along c", "isotope": "55Mn", "quadrupole_coupling_size_MHz": 8.7, "highest_NQR_line_MHz": 2.61}, "Ni1": {"Vzz_1e21_V_per_m2": 1.01, "asymmetry": 0.0, "isotope": "61Ni", "quadrupole_coupling_size_MHz": 3.96, "highest_NQR_line_MHz": 1.98}, "Ni2": {"Vzz_1e21_V_per_m2": 1.31, "asymmetry": 0.0, "isotope": "61Ni", "quadrupole_coupling_size_MHz": 5.15, "highest_NQR_line_MHz": 2.57}, "Rh": {"Vzz_1e21_V_per_m2": 0.54, "asymmetry": 0.0}}}, "ground_state": {"method": "r²SCAN", "program": "our DFT code", "energy_above_hull_meV_per_atom": 59, "magnetic_order": "antiferromagnetic"}, "notes_on_the_results": {"notes": ["By Löwdin's projections, Mn's d orbitals hold 5.60 electrons, and dxy + dx²−y² − (dxz + dyz)/2 − dz² is −0.02, with z along the axis of Vzz. These counts move charge from anions to cations, so they compare only between sites with like neighbours, and to about 0.03 electron. A positive imbalance makes Vzz more positive, but uneven p orbitals, which aren't counted, often outweigh it.", "The gradient at Ni1 and Ni2 is less sure than the known error says. In our repeats of gradients over 0.3 × 10²¹ V/m² that passed our other checks, our DFT code's and VASP's sizes differed by over a quarter at 17 of 48 sites of Ni and 12 of 44 of Ir, against 4% of all others.", "At Ni1, Ni2 and Rh, a coarser mesh of k-points may change the gradient by up to a quarter, or by 0.04 × 10²¹ V/m² where it is small."]}, "run_times": {"this_property": ["Our DFT code, r²SCAN single point with electric field gradients, 2 runs (8 atoms, spin-polarised): 88 s (1,960 k-points) and 2.4 min (4,046 k-points) on 16 vCPUs (Intel Xeon).", "Our DFT code, r²SCAN single point (8 atoms, 968 k-points, spin-polarised): 4.4 min on 4 vCPUs (Intel Xeon).", "Together these used 79 vCPU-minutes."]}}